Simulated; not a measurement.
{"material": "amorphous Nb₀.₈Hf₀.₂O₂.₄ on Ge", "family": "amorphous insulators on silicon, germanium and other cubic channels", "design": {"channel": "Ge", "host": "Nb", "guest": "Hf", "share": 0.2, "nitrogen": 0}, "what": "one periodic stack of amorphous Nb₀.₈Hf₀.₂O₂.₄ and Ge(001), with two interfaces", "formula": "Hf7Nb28Ge88O100", "method": "A stack is periodic, with two abrupt interfaces on Ge(001), and has no native oxide, interlayer, hydrogen or fixed charge. The insulator has just enough extra anions to take the electrons of the faces' cut bonds. The insulator was melted and quenched between the faces by the learned potential PET-MAD, with every mass set to 25 u, under restraints that keep the channel whole, its back bonds free of anions, the anions apart and the film unpolarised. Then r²SCAN relaxed it for up to about eight steps at one k-point, with the channel's inner planes held, and lined up the two sides by the potentials at their atoms. The insulator's edges are medians over 6 cells of the glass alone, which PET-MAD quenched and r²SCAN relaxed. They are from PBE0 with 1/ε∞ of exact exchange, in one snapshot of PET-MAD's zero-point and 300 K vibrations. The channel's edges are HSE06's at r²SCAN's lattice, with the valence edge raised as spin–orbit coupling raises r²SCAN's. The code is our DFT code, but for the channel's lattice and spin–orbit shift and the glass's ε∞, which are VASP's.", "check_against_measurements": {"summary": "This method failed its check, against internal photoemission from one group on 12 channels and photoemission from seven groups on silicon. Between channels, a change in the insulator's conduction edge over the channel's valence edge was 0.68 eV off (root mean square), where 0.5 was allowed and predicting no change gives 0.70. A change of insulator was 0.69 eV off for electrons, against 0.64, and 0.87 for holes, against 0.92. Without silica, both were about twice as far off as predicting no change. Against internal photoemission, the conduction edges of insulators other than silica lay 0.5 eV too low on silicon, on average, and 0.5 eV too high on germanium. Barriers for holes were 0.7 eV too high on average, and Al₂O₃'s and HfO₂'s on silicon 0.9 to 2.3 eV too high. Nine of the alloy channels weren't compared, SiGe among them. The channel's gap, which the barrier for electrons subtracts, is unchecked, as are the density, the permittivity and the bonds.", "properties": {}}, "caveats": ["The potential feels no long-range field, and it sets where the ions near the interface end up, and so the interface's dipole. Melting eight pairs again in r²SCAN moved their mean barriers by up to 0.7 eV, and the standard errors leave that out.", "A stack has a gap if r²SCAN gives it over 0.3 eV at its one k-point. The others are averaged in, and the mean is unsound if they are the majority.", "By our own rule, a cell is partly crystallised if its cations' strongest Bragg peak is over half a perfect crystal's. Glassy ones have 0.15 to 0.4 of it, and some lie between.", "The hybrid's gaps of these glasses can miss those of real films by about 2 eV either way. Silica's is 9.9 eV against a measured 8.9 (Afanas'ev and Stesmans, 2000)."], "this_stack": {"electron_barrier_ev": 0.919, "hole_barrier_ev": 3.602, "r2scan_gap_at_one_k_point_ev": 0.647}, "mean_of_all_stacks": {"electron_barrier_ev": 1.115, "hole_barrier_ev": 3.405, "percent_with_a_gap": 90.0}, "partly_crystallised": false, "strongest_bragg_peak_of_the_cations": 0.296, "mean_atom_of_the_channel_faces": {"bonds_to_insulator_anions": 2.062, "bonds_to_insulator_cations": 0.0, "bonds_along_the_face": 0.0, "share_with_under_four_bonds": 0.0}, "largest_force_left_ev_angstrom": 0.045, "quench_ps": 14.1, "structure_from_learned_potential": {"lattice_angstrom": [[11.361, 0.0, 0.0], [0.0, 11.361, 0.0], [0.0, 0.0, 35.305]], "sites_fractional": [["Ge", 0.9699, 0.9795, 0.4063], ["Ge", 0.2746, 0.2664, 0.3961], ["Ge", 0.0612, 0.5117, 0.4114], ["Ge", 0.2432, 0.7419, 0.3975], ["Ge", 0.5319, 0.009, 0.3999], ["Ge", 0.6978, 0.2519, 0.4141], ["Ge", 0.4633, 0.4951, 0.3978], ["Ge", 0.7653, 0.7708, 0.4018], ["Ge", 0.1299, 0.3768, 0.3602], ["Ge", 0.3849, 0.1193, 0.3615], ["Ge", 0.1206, 0.885, 0.3638], ["Ge", 0.3675, 0.6296, 0.3549], ["Ge", 0.6166, 0.3821, 0.3638], ["Ge", 0.863, 0.1399, 0.371], ["Ge", 0.6396, 0.8785, 0.3572], ["Ge", 0.8847, 0.6135, 0.3706], ["Ge", 0.9943, 0.2492, 0.3252], ["Ge", 0.2499, 0.0019, 0.3228], ["Ge", 0.9992, 0.747, 0.3251], ["Ge", 0.2475, 0.4991, 0.3185], ["Ge", 0.5027, 0.2506, 0.3219], ["Ge", 0.76, 0.0126, 0.3218], ["Ge", 0.5043, 0.7542, 0.3208], ["Ge", 0.7535, 0.5017, 0.3254], ["Ge", 0.125, 0.125, 0.2816], ["Ge", 0.375, 0.375, 0.2816], ["Ge", 0.125, 0.625, 0.2816], ["Ge", 0.375, 0.875, 0.2816], ["Ge", 0.625, 0.125, 0.2816], ["Ge", 0.875, 0.375, 0.2816], ["Ge", 0.625, 0.625, 0.2816], ["Ge", 0.875, 0.875, 0.2816], ["Ge", 0.0, 0.0, 0.2413], ["Ge", 0.25, 0.25, 0.2413], ["Ge", 0.0, 0.5, 0.2413], ["Ge", 0.25, 0.75, 0.2413], ["Ge", 0.5, 0.0, 0.2413], ["Ge", 0.75, 0.25, 0.2413], ["Ge", 0.5, 0.5, 0.2413], ["Ge", 0.75, 0.75, 0.2413], ["Ge", 0.125, 0.375, 0.2011], ["Ge", 0.375, 0.125, 0.2011], ["Ge", 0.125, 0.875, 0.2011], ["Ge", 0.375, 0.625, 0.2011], ["Ge", 0.625, 0.375, 0.2011], ["Ge", 0.875, 0.125, 0.2011], ["Ge", 0.625, 0.875, 0.2011], ["Ge", 0.875, 0.625, 0.2011], ["Ge", 0.0, 0.25, 0.1609], ["Ge", 0.25, 0.0, 0.1609], ["Ge", 0.0, 0.75, 0.1609], ["Ge", 0.25, 0.5, 0.1609], ["Ge", 0.5, 0.25, 0.1609], ["Ge", 0.75, 0.0, 0.1609], ["Ge", 0.5, 0.75, 0.1609], ["Ge", 0.75, 0.5, 0.1609], ["Ge", 0.125, 0.125, 0.1207], ["Ge", 0.375, 0.375, 0.1207], ["Ge", 0.125, 0.625, 0.1207], ["Ge", 0.375, 0.875, 0.1207], ["Ge", 0.625, 0.125, 0.1207], ["Ge", 0.875, 0.375, 0.1207], ["Ge", 0.625, 0.625, 0.1207], ["Ge", 0.875, 0.875, 0.1207], ["Ge", 0.0052, 0.9978, 0.0799], ["Ge", 0.2575, 0.2421, 0.0808], ["Ge", 0.0041, 0.4961, 0.0808], ["Ge", 0.2547, 0.7492, 0.0789], ["Ge", 0.4976, 0.0011, 0.0783], ["Ge", 0.7545, 0.2477, 0.08], ["Ge", 0.5055, 0.4978, 0.0814], ["Ge", 0.7468, 0.7509, 0.0805], ["Ge", 0.1303, 0.3681, 0.0429], ["Ge", 0.3639, 0.1114, 0.036], ["Ge", 0.1297, 0.873, 0.0383], ["Ge", 0.3844, 0.6222, 0.0409], ["Ge", 0.6303, 0.373, 0.0412], ["Ge", 0.8824, 0.1255, 0.0403], ["Ge", 0.6208, 0.8713, 0.0383], ["Ge", 0.8737, 0.6194, 0.0441], ["Ge", 0.0225, 0.2372, 0.0001], ["Ge", 0.202, 0.008, 0.9866], ["Ge", 0.9773, 0.7578, 0.0047], ["Ge", 0.2799, 0.4703, 0.0063], ["Ge", 0.4865, 0.2668, 0.0031], ["Ge", 0.7723, 0.9809, 0.0038], ["Ge", 0.5257, 0.7153, 0.9971], ["Ge", 0.7442, 0.5129, 0.0016], ["O", 0.4911, 0.8548, 0.7873], ["O", 0.1387, 0.4646, 0.4543], ["O", 0.5054, 0.9176, 0.4389], ["O", 0.5817, 0.249, 0.9626], ["O", 0.9575, 0.3462, 0.5801], ["O", 0.4682, 0.7206, 0.9503], ["O", 0.9645, 0.3039, 0.959], ["O", 0.238, 0.2038, 0.7609], ["O", 0.4346, 0.4548, 0.5626], ["O", 0.1223, 0.8292, 0.6727], ["O", 0.5395, 0.9406, 0.9207], ["O", 0.7752, 0.2851, 0.8236], ["Nb", 0.1502, 0.3554, 0.7834], ["O", 0.6652, 0.3232, 0.4587], ["O", 0.6668, 0.7382, 0.4385], ["O", 0.4266, 0.2561, 0.6148], ["O", 0.3334, 0.5487, 0.669], ["Nb", 0.3624, 0.189, 0.7292], ["O", 0.2128, 0.5296, 0.9655], ["O", 0.2831, 0.3783, 0.8149], ["Nb", 0.0668, 0.1855, 0.4655], ["O", 0.0251, 0.7098, 0.8049], ["O", 0.9417, 0.2593, 0.8863], ["O", 0.3773, 0.0385, 0.7106], ["O", 0.4561, 0.7897, 0.8644], ["O", 0.0924, 0.5656, 0.6783], ["O", 0.8835, 0.7234, 0.6651], ["Nb", 0.6472, 0.2716, 0.7783], ["Nb", 0.2419, 0.4361, 0.4945], ["Nb", 0.0383, 0.8246, 0.9203], ["O", 0.8755, 0.1669, 0.6323], ["Nb", 0.2755, 0.7636, 0.869], ["Nb", 0.4046, 0.0178, 0.9103], ["O", 0.6698, 0.1247, 0.8918], ["O", 0.9318, 0.7266, 0.8726], ["Hf", 0.4469, 0.6562, 0.6409], ["O", 0.8387, 0.8333, 0.8047], ["O", 0.9942, 0.1892, 0.5176], ["O", 0.4993, 0.6501, 0.7411], ["O", 0.4334, 0.6949, 0.5878], ["O", 0.3322, 0.0125, 0.9594], ["Nb", 0.8548, 0.3117, 0.6217], ["O", 0.2744, 0.4099, 0.894], ["O", 0.894, 0.0444, 0.8411], ["O", 0.4952, 0.7533, 0.5029], ["O", 0.2912, 0.9172, 0.8908], ["O", 0.1689, 0.6143, 0.8586], ["O", 0.4495, 0.0353, 0.8508], ["Nb", 0.3972, 0.7128, 0.7799], ["O", 0.5907, 0.5315, 0.513], ["O", 0.1897, 0.7247, 0.9186], ["O", 0.3631, 0.3845, 0.4147], ["Nb", 0.8727, 0.4206, 0.7208], ["O", 0.6954, 0.334, 0.6097], ["O", 0.8678, 0.8717, 0.4218], ["Nb", 0.2614, 0.9214, 0.6825], ["Nb", 0.2125, 0.4552, 0.685], ["O", 0.1215, 0.6553, 0.4123], ["O", 0.6266, 0.1085, 0.7953], ["O", 0.4281, 0.1837, 0.9088], ["O", 0.7045, 0.5068, 0.715], ["O", 0.047, 0.2319, 0.8087], ["O", 0.5279, 0.4958, 0.629], ["Nb", 0.5009, 0.7523, 0.4518], ["O", 0.6115, 0.1245, 0.422], ["Nb", 0.9164, 0.2042, 0.8383], ["O", 0.201, 0.9266, 0.736], ["Nb", 0.9515, 0.8764, 0.8419], ["O", 0.8597, 0.4818, 0.87], ["O", 0.0261, 0.0291, 0.4503], ["O", 0.5056, 0.2521, 0.7496], ["O", 0.1886, 0.2671, 0.5015], ["O", 0.8221, 0.5796, 0.8072], ["O", 0.7637, 0.3002, 0.7432], ["O", 0.1397, 0.15, 0.9829], ["Nb", 0.8941, 0.3972, 0.9201], ["O", 0.2396, 0.0497, 0.6495], ["O", 0.9725, 0.2764, 0.4396], ["O", 0.493, 0.582, 0.4377], ["Nb", 0.0841, 0.2862, 0.5493], ["O", 0.7418, 0.7482, 0.7424], ["Hf", 0.2656, 0.2154, 0.6324], ["Nb", 0.5305, 0.3693, 0.596], ["O", 0.18, 0.2067, 0.5829], ["O", 0.6726, 0.921, 0.8518], ["O", 0.0017, 0.7913, 0.74], ["O", 0.995, 0.7086, 0.9571], ["O", 0.6389, 0.614, 0.9847], ["O", 0.3073, 0.5827, 0.5078], ["O", 0.3254, 0.2805, 0.6872], ["Nb", 0.872, 0.6956, 0.7749], ["O", 0.6086, 0.4142, 0.8007], ["O", 0.8861, 0.3963, 0.6695], ["O", 0.403, 0.3676, 0.4893], ["O", 0.3654, 0.8111, 0.6655], ["O", 0.7242, 0.3578, 0.9037], ["O", 0.3361, 0.7632, 0.4363], ["Nb", 0.5448, 0.7132, 0.9016], ["O", 0.2665, 0.8015, 0.8152], ["O", 0.8775, 0.8712, 0.9924], ["O", 0.1607, 0.35, 0.6472], ["O", 0.3883, 0.3774, 0.9857], ["Hf", 0.4489, 0.6168, 0.5383], ["Hf", 0.6956, 0.4491, 0.8513], ["Nb", 0.0115, 0.7108, 0.6903], ["O", 0.8204, 0.4854, 0.9584], ["O", 0.2586, 0.7049, 0.7524], ["Hf", 0.7247, 0.953, 0.908], ["O", 0.9216, 0.583, 0.7319], ["O", 0.7388, 0.0272, 0.9585], ["O", 0.0577, 0.4637, 0.8073], ["Hf", 0.995, 0.5801, 0.8474], ["O", 0.037, 0.4954, 0.9062], ["O", 0.5289, 0.3589, 0.8683], ["Nb", 0.6419, 0.6523, 0.7143], ["Nb", 0.5852, 0.2479, 0.9092], ["O", 0.1049, 0.853, 0.8687], ["O", 0.2063, 0.1916, 0.4331], ["O", 0.3613, 0.6106, 0.89], ["Nb", 0.5591, 0.9739, 0.8202], ["O", 0.0635, 0.9382, 0.8036], ["O", 0.9043, 0.9207, 0.9004], ["O", 0.5926, 0.2989, 0.5435], ["O", 0.6888, 0.7763, 0.9133], ["O", 0.2157, 0.4349, 0.7384], ["Hf", 0.3868, 0.4599, 0.8527], ["Nb", 0.2001, 0.5426, 0.9129], ["Nb", 0.5644, 0.3773, 0.4995], ["O", 0.0011, 0.3519, 0.7407], ["O", 0.1047, 0.9366, 0.9508], ["Nb", 0.1397, 0.8305, 0.7729], ["O", 0.5958, 0.703, 0.6669], ["O", 0.5993, 0.5787, 0.8743], ["O", 0.4085, 0.5929, 0.8139], ["O", 0.1454, 0.4424, 0.5389]]}, "structure_after_r2scan": {"lattice_angstrom": [[11.361, 0.0, 0.0], [0.0, 11.361, 0.0], [0.0, 0.0, 35.305]], "sites_fractional": [["Ge", 0.9651, 0.9782, 0.4037], ["Ge", 0.2739, 0.2641, 0.3942], ["Ge", 0.0547, 0.5104, 0.4084], ["Ge", 0.2368, 0.738, 0.3969], ["Ge", 0.5261, 0.0027, 0.3984], ["Ge", 0.6863, 0.2462, 0.4119], ["Ge", 0.461, 0.4942, 0.3961], ["Ge", 0.7607, 0.7701, 0.4004], ["Ge", 0.1285, 0.3743, 0.3597], ["Ge", 0.382, 0.1154, 0.3609], ["Ge", 0.1179, 0.8835, 0.3635], ["Ge", 0.3639, 0.6299, 0.3547], ["Ge", 0.613, 0.3813, 0.3629], ["Ge", 0.8593, 0.1408, 0.3714], ["Ge", 0.6377, 0.8776, 0.356], ["Ge", 0.879, 0.6123, 0.3707], ["Ge", 0.992, 0.2477, 0.3244], ["Ge", 0.2477, 0.9994, 0.3218], ["Ge", 0.9973, 0.7443, 0.3249], ["Ge", 0.2463, 0.4974, 0.3182], ["Ge", 0.5002, 0.2478, 0.3213], ["Ge", 0.7596, 0.0129, 0.3213], ["Ge", 0.5023, 0.7526, 0.3201], ["Ge", 0.7525, 0.4999, 0.3245], ["Ge", 0.125, 0.125, 0.2816], ["Ge", 0.375, 0.375, 0.2816], ["Ge", 0.125, 0.625, 0.2816], ["Ge", 0.375, 0.875, 0.2816], ["Ge", 0.625, 0.125, 0.2816], ["Ge", 0.875, 0.375, 0.2816], ["Ge", 0.625, 0.625, 0.2816], ["Ge", 0.875, 0.875, 0.2816], ["Ge", 0.0, 0.0, 0.2413], ["Ge", 0.25, 0.25, 0.2413], ["Ge", 0.0, 0.5, 0.2413], ["Ge", 0.25, 0.75, 0.2413], ["Ge", 0.5, 0.0, 0.2413], ["Ge", 0.75, 0.25, 0.2413], ["Ge", 0.5, 0.5, 0.2413], ["Ge", 0.75, 0.75, 0.2413], ["Ge", 0.125, 0.375, 0.2011], ["Ge", 0.375, 0.125, 0.2011], ["Ge", 0.125, 0.875, 0.2011], ["Ge", 0.375, 0.625, 0.2011], ["Ge", 0.625, 0.375, 0.2011], ["Ge", 0.875, 0.125, 0.2011], ["Ge", 0.625, 0.875, 0.2011], ["Ge", 0.875, 0.625, 0.2011], ["Ge", 0.0, 0.25, 0.1609], ["Ge", 0.25, 0.0, 0.1609], ["Ge", 0.0, 0.75, 0.1609], ["Ge", 0.25, 0.5, 0.1609], ["Ge", 0.5, 0.25, 0.1609], ["Ge", 0.75, 0.0, 0.1609], ["Ge", 0.5, 0.75, 0.1609], ["Ge", 0.75, 0.5, 0.1609], ["Ge", 0.125, 0.125, 0.1207], ["Ge", 0.375, 0.375, 0.1207], ["Ge", 0.125, 0.625, 0.1207], ["Ge", 0.375, 0.875, 0.1207], ["Ge", 0.625, 0.125, 0.1207], ["Ge", 0.875, 0.375, 0.1207], ["Ge", 0.625, 0.625, 0.1207], ["Ge", 0.875, 0.875, 0.1207], ["Ge", 0.0031, 0.9988, 0.0799], ["Ge", 0.2537, 0.2441, 0.0806], ["Ge", 0.0019, 0.498, 0.0813], ["Ge", 0.2525, 0.7508, 0.0794], ["Ge", 0.4959, 0.0007, 0.0782], ["Ge", 0.7529, 0.2485, 0.0802], ["Ge", 0.5052, 0.4984, 0.0813], ["Ge", 0.7448, 0.7513, 0.0805], ["Ge", 0.1233, 0.3685, 0.0424], ["Ge", 0.3625, 0.1145, 0.0359], ["Ge", 0.1281, 0.8746, 0.0379], ["Ge", 0.3803, 0.6223, 0.0412], ["Ge", 0.6288, 0.3726, 0.0403], ["Ge", 0.8774, 0.1244, 0.0397], ["Ge", 0.6174, 0.8703, 0.0373], ["Ge", 0.8714, 0.6196, 0.0434], ["Ge", 0.0164, 0.2364, 0.9998], ["Ge", 0.2075, 0.018, 0.99], ["Ge", 0.9734, 0.7621, 0.0058], ["Ge", 0.2753, 0.47, 0.0077], ["Ge", 0.4812, 0.2691, 0.0032], ["Ge", 0.7688, 0.9788, 0.0031], ["Ge", 0.5206, 0.7124, 0.997], ["Ge", 0.7402, 0.5143, 0.0012], ["O", 0.4771, 0.8386, 0.7861], ["O", 0.1238, 0.4639, 0.4535], ["O", 0.489, 0.9098, 0.4362], ["O", 0.566, 0.2461, 0.9604], ["O", 0.9364, 0.323, 0.5795], ["O", 0.4626, 0.7151, 0.9498], ["O", 0.9528, 0.3005, 0.9586], ["O", 0.2265, 0.1857, 0.7615], ["O", 0.4137, 0.444, 0.5605], ["O", 0.1074, 0.8031, 0.6713], ["O", 0.5281, 0.9406, 0.9179], ["O", 0.7601, 0.2703, 0.823], ["Nb", 0.1342, 0.3371, 0.7835], ["O", 0.6498, 0.3209, 0.456], ["O", 0.6595, 0.7401, 0.4369], ["O", 0.4029, 0.2391, 0.6112], ["O", 0.3138, 0.5278, 0.6676], ["Nb", 0.3473, 0.1692, 0.7286], ["O", 0.206, 0.53, 0.9669], ["O", 0.2635, 0.3633, 0.8162], ["Nb", 0.0632, 0.1827, 0.4618], ["O", 0.0135, 0.6827, 0.8008], ["O", 0.9244, 0.2451, 0.8875], ["O", 0.3574, 0.0178, 0.7108], ["O", 0.446, 0.782, 0.8638], ["O", 0.0736, 0.5381, 0.6798], ["O", 0.8675, 0.6964, 0.6649], ["Nb", 0.6328, 0.2554, 0.7772], ["Nb", 0.2233, 0.4352, 0.4945], ["Nb", 0.0368, 0.8291, 0.923], ["O", 0.8427, 0.1421, 0.6289], ["Nb", 0.2677, 0.7558, 0.8679], ["Nb", 0.3918, 0.0152, 0.9076], ["O", 0.6613, 0.1244, 0.8901], ["O", 0.9042, 0.7105, 0.8661], ["Hf", 0.4297, 0.6357, 0.6398], ["O", 0.829, 0.8193, 0.8018], ["O", 0.9798, 0.1874, 0.5128], ["O", 0.4902, 0.6296, 0.7413], ["O", 0.4193, 0.6805, 0.5873], ["O", 0.3239, 0.0124, 0.9562], ["Nb", 0.8301, 0.2888, 0.6197], ["O", 0.2599, 0.4051, 0.8966], ["O", 0.8752, 0.0304, 0.8428], ["O", 0.4862, 0.7444, 0.5024], ["O", 0.2778, 0.9113, 0.8875], ["O", 0.1603, 0.6027, 0.8586], ["O", 0.4372, 0.0243, 0.8479], ["Nb", 0.3863, 0.6962, 0.7784], ["O", 0.5778, 0.5214, 0.5134], ["O", 0.1845, 0.7213, 0.9181], ["O", 0.3629, 0.3817, 0.412], ["Nb", 0.8604, 0.3985, 0.7193], ["O", 0.6727, 0.3178, 0.6066], ["O", 0.8635, 0.8712, 0.42], ["Nb", 0.2433, 0.9004, 0.6814], ["Nb", 0.1973, 0.4306, 0.6845], ["O", 0.1105, 0.6554, 0.4099], ["O", 0.6153, 0.0915, 0.7941], ["O", 0.4183, 0.1796, 0.9035], ["O", 0.6931, 0.4876, 0.7122], ["O", 0.0299, 0.2173, 0.8101], ["O", 0.5064, 0.4767, 0.627], ["Nb", 0.494, 0.7454, 0.451], ["O", 0.6042, 0.1177, 0.4212], ["Nb", 0.8984, 0.191, 0.8396], ["O", 0.1791, 0.9063, 0.7344], ["Nb", 0.9327, 0.8615, 0.8425], ["O", 0.8574, 0.46, 0.866], ["O", 0.0267, 0.0255, 0.4473], ["O", 0.4919, 0.2324, 0.7481], ["O", 0.1768, 0.2647, 0.5009], ["O", 0.7901, 0.5656, 0.806], ["O", 0.7508, 0.2818, 0.7425], ["O", 0.1333, 0.1525, 0.9812], ["Nb", 0.8823, 0.3909, 0.9193], ["O", 0.2222, 0.0278, 0.6482], ["O", 0.9714, 0.27, 0.4337], ["O", 0.4941, 0.5743, 0.4376], ["Nb", 0.0663, 0.2759, 0.5474], ["O", 0.7321, 0.7286, 0.7392], ["Hf", 0.2452, 0.1941, 0.6298], ["Nb", 0.5078, 0.3527, 0.5925], ["O", 0.1598, 0.1891, 0.5806], ["O", 0.6622, 0.909, 0.8509], ["O", 0.9854, 0.7711, 0.7382], ["O", 0.9964, 0.7094, 0.9583], ["O", 0.6337, 0.6131, 0.984], ["O", 0.2852, 0.5815, 0.5095], ["O", 0.3058, 0.2566, 0.686], ["Nb", 0.8559, 0.6766, 0.7743], ["O", 0.5963, 0.3986, 0.7988], ["O", 0.8685, 0.3671, 0.6682], ["O", 0.384, 0.3706, 0.4869], ["O", 0.3496, 0.792, 0.6651], ["O", 0.7117, 0.3572, 0.9021], ["O", 0.3285, 0.747, 0.4366], ["Nb", 0.5397, 0.7098, 0.9014], ["O", 0.2515, 0.7856, 0.8143], ["O", 0.8758, 0.873, 0.9898], ["O", 0.1439, 0.3297, 0.6455], ["O", 0.3809, 0.3773, 0.9857], ["Hf", 0.4338, 0.609, 0.5368], ["Hf", 0.6872, 0.4476, 0.8482], ["Nb", 0.9965, 0.6869, 0.6898], ["O", 0.8101, 0.4833, 0.9568], ["O", 0.2481, 0.6899, 0.7512], ["Hf", 0.7147, 0.9534, 0.9071], ["O", 0.9065, 0.5601, 0.7326], ["O", 0.7293, 0.0235, 0.9577], ["O", 0.0421, 0.45, 0.8058], ["Hf", 0.9899, 0.5673, 0.8471], ["O", 0.0245, 0.4929, 0.9073], ["O", 0.5155, 0.3613, 0.8673], ["Nb", 0.6297, 0.6324, 0.7124], ["Nb", 0.5741, 0.2472, 0.9075], ["O", 0.0863, 0.8382, 0.8684], ["O", 0.2075, 0.193, 0.4326], ["O", 0.3513, 0.6041, 0.8899], ["Nb", 0.5474, 0.9581, 0.8189], ["O", 0.0456, 0.9173, 0.8026], ["O", 0.8938, 0.9042, 0.9011], ["O", 0.5695, 0.2875, 0.5399], ["O", 0.6793, 0.7779, 0.9144], ["O", 0.2033, 0.4114, 0.7381], ["Hf", 0.366, 0.4497, 0.8533], ["Nb", 0.1887, 0.5402, 0.9149], ["Nb", 0.5466, 0.372, 0.4965], ["O", 0.9891, 0.3311, 0.7395], ["O", 0.1037, 0.9391, 0.9519], ["Nb", 0.1221, 0.8102, 0.7723], ["O", 0.5787, 0.6818, 0.6654], ["O", 0.6018, 0.5796, 0.8744], ["O", 0.3953, 0.5799, 0.8142], ["O", 0.1235, 0.4341, 0.539]]}, "definitions": "The barrier for holes is the channel's valence edge less the insulator's, and that for electrons is the insulator's conduction edge less the channel's. By our own rule, the glass's valence edge passes over one filled level for every 20 anions, which in oxides usually puts it 0.2 to 0.7 eV under the highest, and with nitrogen can put it further. Its conduction edge passes over up to as many empty levels that are spread over fewer than ten atoms.", "run_times": ["r²SCAN and HSE06 on the channel's crystal in our DFT code (8 atoms): 44 s on 16 vCPUs (Intel Xeon).", "melt, quench and vibrations of the glass with PET-MAD, 6 runs (102 atoms): 2,470 to 2,648 s each on 4 vCPUs (AMD EPYC).", "r²SCAN relaxation of the glass in our DFT code, 6 runs (102 atoms): 309 to 752 s each on 16 vCPUs (AMD EPYC, Intel Xeon).", "levels of the glass in our DFT code, once with HSE06 and twice with dielectric-dependent PBE0, 6 runs (102 atoms): 361 to 757 s each on 16 vCPUs (AMD EPYC, Intel Xeon).", "melt and quench of the insulator on the channel with PET-MAD, 10 runs (223 atoms): 582 to 1,349 s each on 16 vCPUs (AMD EPYC, Intel Xeon).", "r²SCAN relaxation of the stack in our DFT code, 10 runs (223 atoms): 328 to 590 s each on 16 vCPUs (AMD EPYC, Intel Xeon)."]}